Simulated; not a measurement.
{"series": "1.92 guests per nm² at the asymmetric 35.4° boundary (1 -4 1)/(-11 -4 5) (Σ27) of NiAl (CsCl type)", "what_changes": "the guest", "about": "These values are gathered from the members' own records, and the series may have further members that aren't given here. A pair of members is compared in the methods that have both. The methods disagree on it if two put it in opposite orders, each by more than any stated margin, and it's otherwise too close to tell if one is within that margin. Signs are counted likewise. A percentage is null where the mean size is within the margin. Agreement between methods doesn't show that they're right.", "quantities": [{"quantity": "the added specific resistance at 300 K, in fΩ m²", "methods_and_checks": ["Plane-wave DFT, of one flat boundary in a small repeat, which r²SCAN relaxed from learned potentials' proposals. Clean, it has about 0.7 fΩ m² in r²SCAN. A resistance is from the Landauer transmission, and leaves out the perfect crystals' ballistic one. We found no usable measurement of what a known amount of an impurity adds to a boundary's resistance. On elemental metals' clean boundaries this method missed its lab check, as in earlier studies, since real polycrystals resisted up to several times as much. These energies haven't been compared with measurements."], "members": [{"member": "Al in place of Ni", "note": "The added resistance includes any change of the host's own form, which wasn't told apart from the guests' effect.", "r²SCAN": -0.018, "PBEsol": -0.017, "LAK": -0.028}, {"member": "Ni in place of Al", "note": "The added resistance includes any change of the host's own form, which wasn't told apart from the guests' effect.", "r²SCAN": 0.096, "PBEsol": 0.092, "LAK": 0.107}], "agreement": {"margin": 0.01, "all methods": {"on_each_member's_sign": {"agree": 2, "disagree": 0}, "on_each_pair's_order": {"agree": 1, "disagree": 0}}, "PBEsol against r²SCAN": {"on_each_member's_sign": {"agree": 2, "disagree": 0}, "on_each_pair's_order": {"agree": 1, "disagree": 0}, "mean_difference": -0.0015, "mean_absolute_difference_as_percent_of_the_mean_size": 4.4, "mean_absolute_difference_in_changes_between_members_as_percent_of_their_mean_size": 4.4}, "LAK against r²SCAN": {"on_each_member's_sign": {"agree": 2, "disagree": 0}, "on_each_pair's_order": {"agree": 1, "disagree": 0}, "mean_difference": 0.0005, "mean_absolute_difference_as_percent_of_the_mean_size": 18.4, "mean_absolute_difference_in_changes_between_members_as_percent_of_their_mean_size": 18.4}}}, {"quantity": "the segregation energy from the bulk, in eV for each guest, which favours the boundary if negative", "methods_and_checks": ["Plane-wave DFT, of one flat boundary in a small repeat, which r²SCAN relaxed from learned potentials' proposals. Clean, it has about 0.7 fΩ m² in r²SCAN. A resistance is from the Landauer transmission, and leaves out the perfect crystals' ballistic one. We found no usable measurement of what a known amount of an impurity adds to a boundary's resistance. On elemental metals' clean boundaries this method missed its lab check, as in earlier studies, since real polycrystals resisted up to several times as much. These energies haven't been compared with measurements."], "members": [{"member": "Al in place of Ni", "note": "The added resistance includes any change of the host's own form, which wasn't told apart from the guests' effect.", "r²SCAN": -1.64, "PBEsol": -1.66, "RPBE": -1.49}, {"member": "Ni in place of Al", "note": "The added resistance includes any change of the host's own form, which wasn't told apart from the guests' effect.", "r²SCAN": -0.73, "PBEsol": -0.71, "RPBE": -0.65}], "agreement": {"margin": 0.1, "all methods": {"on_each_member's_sign": {"agree": 2, "disagree": 0}, "on_each_pair's_order": {"agree": 1, "disagree": 0}}, "PBEsol against r²SCAN": {"on_each_member's_sign": {"agree": 2, "disagree": 0}, "on_each_pair's_order": {"agree": 1, "disagree": 0}, "mean_difference": 0.0, "mean_absolute_difference_as_percent_of_the_mean_size": 1.7, "mean_absolute_difference_in_changes_between_members_as_percent_of_their_mean_size": 4.4}, "RPBE against r²SCAN": {"on_each_member's_sign": {"agree": 2, "disagree": 0}, "on_each_pair's_order": {"agree": 1, "disagree": 0}, "mean_difference": 0.115, "mean_absolute_difference_as_percent_of_the_mean_size": 9.7, "mean_absolute_difference_in_changes_between_members_as_percent_of_their_mean_size": 7.7}}}]}